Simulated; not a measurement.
{"formula": "Y4Ni3FeO12", "space_group": "P-1", "property": "electric field gradients and quadrupole couplings", "method": {"name": "r²SCAN+U (U = 2.4 eV on Ni and 2.5 eV on Fe)", "program": "our DFT code", "known_error": "In our tests on 74 crystals, none a known magnet or with a U, 83 quadrupole couplings lay typically 10% from the measured ones, but small ones can be far off, and in four salts with nearly degenerate d orbitals Fe's Mössbauer splittings were mostly 1.6 to 3 times too large."}, "notes": ["The gradients are for atoms at rest. Vzz is the tensor's principal value of largest size. A coupling is the size of eQVzz/h, for the isotope's tabulated quadrupole moment Q (Stone, IAEA, INDC(NDS)-0833, 2021). A site's number counts its element's sites in the structure's order.", "The gradients are those of the magnetic state, whose order, uneven filling of the orbitals or slight distortion can give a site a gradient or an asymmetry that the structure's symmetry forbids. Where it makes a site's atoms differ, the largest is given. An NQR line leaves out the hyperfine field of that order, which would split it.", "The remaining notes are on the crystal's structure and ground state.", "r²SCAN+U can choose the wrong magnetic order, or give one to a crystal that really has none."], "caution": "Some of these results are doubtful; see the notes after them.", "values": {"sites": {"Y1": {"Vzz_1e21_V_per_m2": -5.75, "asymmetry": 0.23}, "Y2": {"Vzz_1e21_V_per_m2": -6.31, "asymmetry": 0.06}, "Ni1": {"Vzz_1e21_V_per_m2": 0.92, "asymmetry": 0.98, "isotope": "61Ni", "quadrupole_coupling_size_MHz": 3.61, "highest_NQR_line_MHz": 2.07}, "Ni2": {"Vzz_1e21_V_per_m2": -1.94, "asymmetry": 0.9, "isotope": "61Ni", "quadrupole_coupling_size_MHz": 7.6, "highest_NQR_line_MHz": 4.29}, "Ni3": {"Vzz_1e21_V_per_m2": 0.57, "asymmetry": 0.93, "isotope": "61Ni", "quadrupole_coupling_size_MHz": 2.24, "highest_NQR_line_MHz": 1.27}, "Fe": {"Vzz_1e21_V_per_m2": 2.7, "asymmetry": 0.55}, "O1": {"Vzz_1e21_V_per_m2": 10.3, "asymmetry": 0.25, "Vzz_axis": "along c", "isotope": "17O", "quadrupole_coupling_size_MHz": 6.4, "highest_NQR_line_MHz": 1.9}, "O2": {"Vzz_1e21_V_per_m2": 10.3, "asymmetry": 0.1, "Vzz_axis": "at 12° to its shortest bond (to Ni)", "isotope": "17O", "quadrupole_coupling_size_MHz": 6.37, "highest_NQR_line_MHz": 1.91}, "O3": {"Vzz_1e21_V_per_m2": 8.24, "asymmetry": 0.15, "Vzz_axis": "at 12° to its shortest bond (to Fe)", "isotope": "17O", "quadrupole_coupling_size_MHz": 5.1, "highest_NQR_line_MHz": 1.52}, "O4": {"Vzz_1e21_V_per_m2": 10.4, "asymmetry": 0.07, "Vzz_axis": "at 12° to its shortest bond (to Ni)", "isotope": "17O", "quadrupole_coupling_size_MHz": 6.43, "highest_NQR_line_MHz": 1.93}, "O5": {"Vzz_1e21_V_per_m2": 8.95, "asymmetry": 0.14, "Vzz_axis": "at 14° to its shortest bond (to Ni)", "isotope": "17O", "quadrupole_coupling_size_MHz": 5.54, "highest_NQR_line_MHz": 1.66}, "O6": {"Vzz_1e21_V_per_m2": 9.01, "asymmetry": 0.14, "Vzz_axis": "along c", "isotope": "17O", "quadrupole_coupling_size_MHz": 5.58, "highest_NQR_line_MHz": 1.67}}}, "structure": {"cell": {"a": 5.605, "b": 5.188, "c": 7.441, "alpha": 90.13, "beta": 89.62, "gamma": 90.17}, "sites": [["Y", "2i", 0.0751, 0.5208, 0.2448], ["Y", "2i", 0.4194, 1.0193, 0.7553], ["Ni", "1a", 0, 0, 0], ["Ni", "1b", 0, 0, 0.5], ["Ni", "1e", 0.5, 0.5, 0], ["Fe", "1h", 0.5, 0.5, 0.5], ["O", "2i", 0.0297, 0.8958, 0.751], ["O", "2i", 0.1896, 0.3032, 0.9495], ["O", "2i", 0.3132, 0.8, 0.4483], ["O", "2i", 0.3111, 0.8026, 0.0511], ["O", "2i", 0.1947, 0.3059, 0.5534], ["O", "2i", 0.4702, 0.3977, 0.2499]], "relaxed_in": "r²SCAN+U (U = 2.4 eV on Ni and 2.5 eV on Fe)", "starting_structure": "a guess, made by putting other elements into another crystal's structure, and relaxing or resizing it with learned potentials"}, "ground_state": {"method": "r²SCAN+U", "program": "our DFT code", "energy_above_hull_meV_per_atom": 4, "magnetic_order": "ferromagnetic"}, "notes_on_the_results": {"notes": ["By Löwdin's projections, O1's p orbital along the axis of Vzz holds 1.54 electrons, and the two across it 1.75 each on average; O2's p orbital along the axis of Vzz holds 1.54 electrons, and the two across it 1.75 each on average; O4's p orbital along the axis of Vzz holds 1.54 electrons, and the two across it 1.75 each on average. These counts move charge from anions to cations, so they compare only between sites with like neighbours, and to about 0.03 electron. In our tests such counts followed large changes of a gradient, but not always those of about 10%.", "The gradient at Ni1, Ni2 and Ni3 is less sure than the known error says. In our repeats of gradients over 0.3 × 10²¹ V/m² that passed our other checks, our DFT code's and VASP's sizes differed by over a quarter at 17 of 48 sites of Ni and 12 of 44 of Ir, against 4% of all others.", "At Y1, Y2, Ni1, Ni2, Ni3 and Fe, a coarser mesh of k-points may change the gradient by up to a quarter, or by 0.04 × 10²¹ V/m² where it is small.", "Where the asymmetry is near 1, Vzz's sign and axis say little.", "The remaining notes are on the crystal's structure and ground state.", "The crystal's relaxation moved far from the starting structure.", "The electrons with a U may settle in several states, and this is the lowest that a search found in this cell.", "The crystal comes out as a metal with its U, which suits insulators: a U favours moments, and an order of charges or orbitals that would open a gap can be missed."]}, "run_times": {"this_property": ["Our DFT code, r²SCAN+U single point with electric field gradients, 2 runs (20 atoms, spin-polarised): 1.9 min (400 k-points) and 3.8 min (840 k-points) on 16 vCPUs (AMD EPYC).", "Our DFT code, r²SCAN+U single point (20 atoms, 400 k-points, spin-polarised): 2.6 min on 16 vCPUs (AMD EPYC).", "Together these used 2.2 vCPU-hours."]}}